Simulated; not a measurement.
{"formula": "IrSb2", "space_group": "P2_1/c", "property": "point defect", "of": {"defect": "Te on Sb's site", "site": ["Sb", "4e", 0.1555, 0.6372, 0.3225]}, "method": {"name": "HSE06 supercell at one k-point, with the atoms held where r²SCAN left them after a search in PBEsol, and corrected for its size", "program": "VASP 6.6.1, with our DFT code for the band gap and the permittivities, our DFT code for the step to the valence-band top, and pydefect 0.10.1 for the correction", "known_error": "Twenty donors' levels were 0.13 eV from measured ones on average, but the eight deeper than 0.1 eV were 0.3 off and the worst 1.2. Any check of this hybrid's levels against measurement, here or in the notes, used r²SCAN's step from the supercell's highest filled level to the valence-band top. None was repeated with the hybrid's own step, which is used here. That step is calculated in our DFT code, and is taken to be the same in VASP."}, "notes": ["Charges from +1 to −1 were calculated, in a supercell of 48 atoms whose images lie 9.8 Å apart. There, at one mean-value k-point, away from Γ, VASP relaxed twelve defect structures with PBEsol, and then, with r²SCAN, the best at each charge that the defect held. A relaxation stops, often at its first step in the second functional, once it is predicted to gain under 4 meV more in the first or 8 meV in the second, and that gain is counted. One that runs out of steps may have up to 50 meV left. The size correction (after Kumagai and Oba) uses a static permittivity of 29 to 31 by axis. Of two sites it is on the one that is lowest at a charge of +1, by 0.02 eV in PBEsol. Its other charges were started only there, and on another site its levels may differ.", "Only the nearest neighbours are listed, so longer bonds may be left out."], "caution": "The crystal's structure or ground state is in some doubt; see the notes after the results.", "values": {"host_band_gap_eV": 0.76, "stable_charges": [1, -1], "further_charges_may_be_stable": true, "transition_levels": [{"charges": "+1/-1", "above_valence_band_eV": 0.47, "below_conduction_band_eV": 0.29}]}, "structure": {"cell": {"a": 6.647, "b": 6.594, "c": 6.746, "beta": 114.76}, "sites": [["Ir", "4e", 0.2287, 0.0007, 0.21], ["Sb", "4e", 0.1555, 0.6372, 0.3225], ["Sb", "4e", 0.3505, 0.1338, 0.6223]], "relaxed_in": "r²SCAN", "starting_structure": "a calculated one from the Materials Project"}, "ground_state": {"method": "r²SCAN", "program": "our DFT code", "energy_above_hull_meV_per_atom": 0, "magnetic_order": "none"}, "notes_on_the_results": {"notes": ["VASP then ran HSE06 on three of the defect's structures and on the perfect cell, with the atoms held. Those are the states that were stable in r²SCAN or might become so, and the hybrid hasn't tested any other charge. The valence-band top is the perfect cell's highest level, moved by HSE06's own step from its k-point to the true top, and the gap of 0.8 eV is HSE06's by our DFT code. These values leave out spin–orbit coupling, which widens the ground state's gap by 0.04 eV. The step from the perfect cell's highest filled level to the valence-band top is 0.16 eV, by two HSE06 runs in our DFT code on r²SCAN's structures: the perfect supercell at its one k-point, and the crystal's own cell on a k-mesh. Having only one k-point shifts that level, usually downwards through the exact exchange, and counting the step from it cancels that error.", "As the Fermi level rises through the gap, the defect's charge goes from +1 to −1. (+1/−1) lies 0.47 eV above the valence-band top and 0.29 eV below the conduction-band bottom. It takes more than one electron at once, but there the charge 0 lies 0.06 eV higher, so near that a negative U isn't shown.", "Counting from the valence-band top, the study from r²SCAN's energies, in the same gap, has (+1/−1) at 0.55 eV.", "At a charge of +1, it has 3 Ir at 2.60 to 2.63 Å and 1 Sb at 2.92 Å, where Sb had 3 Ir at 2.62 Å and 1 Sb at 2.86 Å. At a charge of −1, it has 3 Ir at 2.67 Å and 1 Sb at 2.92 Å, where Sb had 3 Ir at 2.62 Å and 1 Sb at 2.86 Å.", "The remaining notes are on the crystal's structure and ground state.", "An estimate puts this formula's other structure higher. It rests on a stored DFT result in ABINIT's r²SCAN, shifted by a fit to the scale of our DFT code's r²SCAN. Only the shift depends on a structure that a learned potential relaxed.", "Without spin–orbit coupling, a narrow gap in r²SCAN of a compound of Sb, Te, Hg or Tl can be too wide as well as too narrow."]}, "run_times": {"this_property": ["Our DFT code, r²SCAN single point (12 atoms, 32 k-points): 9 s on 4 vCPUs (AMD EPYC).", "Our DFT code, HSE06 single point with band energies (12 atoms, 64 k-points, bands at 8 k-points): 5.0 min on 16 vCPUs (AMD EPYC).", "Our DFT code, r²SCAN single point with band energies (12 atoms, 72 k-points, bands at 4 k-points): 14 s on 4 vCPUs (AMD EPYC).", "Our DFT code, r²SCAN DFPT Γ-point phonons, permittivity and Born charges with their ground state (12 atoms, 96 k-points, 288-point k-mesh for the density and further k-points of its own for the field's response): 4.4 min on 16 vCPUs (AMD EPYC).", "pydefect, finite-size charge corrections, 13 runs: 2 to 3 s each on 4 vCPUs, summing to 30 s.", "Our DFT code, HSE06 single point of the perfect supercell for the step to the valence-band top (48 atoms, 1 k-point): 32 s on 16 vCPUs (Intel Xeon).", "Our DFT code, HSE06 single point with band edges for the step to the valence-band top (12 atoms, 64 k-points): 44 s on 16 vCPUs (Intel Xeon).", "Its runs, timed or not, include those on the perfect crystal, and the semilocal search for the defect's structures."]}}